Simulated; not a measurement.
{"formula": "Zr2ON2", "space_group": "P1", "property": "spin–orbit splittings at the band edges", "method": {"name": "r²SCAN with spin–orbit coupling", "program": "dft", "known_error": "In our tests on 11 semiconductors with no atom heavier than tellurium, r²SCAN's split-off energies were typically 5% under the measured ones (in Carrier and Wei, arXiv:cond-mat/0403409), while its gaps are usually too narrow, and its spin splittings have had only one test against measurement (Sakano et al., arXiv:1205.3005)."}, "notes": ["The bands, and so the gap, were made self-consistent with spin–orbit coupling, with no atom moved.", "Coordinates of k are in the reciprocal axes of the conventional cell.", "The remaining notes are on the crystal's structure and ground state.", "The gap in r²SCAN is typically 20 to 30% too narrow, by our tests."], "values": {"r²SCAN_gap_without_the_coupling_eV": 2.1, "r²SCAN_gap_with_the_coupling_eV": 2.09, "valence_top_at": "near k = (0.29, 0.25, −0.27)", "conduction_bottom_at": "Γ", "valence_spin_splitting_meV": 11, "conduction_spin_splitting_meV": 0, "conduction_spin_splitting_coefficient_α_eV_Å": "under 0.05"}, "structure": {"cell": {"a": 8.772, "b": 8.78, "c": 8.795, "alpha": 109.42, "beta": 109.53, "gamma": 109.35}, "sites": [["Zr", "1a", 0, 0, 0], ["Zr", "1a", 0.0042, 0.5055, 0.5026], ["Zr", "1a", 0.0337, 0.2443, 0.7178], ["Zr", "1a", 0.2164, 0.4658, 0.1888], ["Zr", "1a", 0.2394, 0.7137, 0.9701], ["Zr", "1a", 0.2614, 0.2131, 0.4712], ["Zr", "1a", 0.2808, 0.9662, 0.749], ["Zr", "1a", 0.4579, 0.1789, 0.2202], ["Zr", "1a", 0.4992, 0.9272, 0.4409], ["Zr", "1a", 0.5104, 0.4319, 0.9378], ["Zr", "1a", 0.5431, 0.7546, 0.7203], ["Zr", "1a", 0.7271, 0.4648, 0.6903], ["Zr", "1a", 0.7517, 0.7252, 0.4729], ["Zr", "1a", 0.7587, 0.2104, 0.9663], ["Zr", "1a", 0.7832, 0.9581, 0.2515], ["Zr", "1a", 0.9661, 0.6713, 0.2194], ["O", "1a", 0.015, 0.2465, 0.455], ["O", "1a", 0.028, 0.9476, 0.2411], ["O", "1a", 0.2872, 0.6937, 0.7294], ["O", "1a", 0.3, 0.4916, 0.9825], ["O", "1a", 0.4716, 0.4862, 0.7069], ["O", "1a", 0.5241, 0.9503, 0.1949], ["O", "1a", 0.5287, 0.2354, 0.0238], ["O", "1a", 0.7195, 0.4368, 0.4163], ["N", "1a", 0.0256, 0.7551, 0.5053], ["N", "1a", 0.2142, 0.9422, 0.9595], ["N", "1a", 0.2153, 0.7276, 0.2033], ["N", "1a", 0.2446, 0.1753, 0.7013], ["N", "1a", 0.2635, 0.2572, 0.2442], ["N", "1a", 0.4802, 0.6689, 0.4368], ["N", "1a", 0.4921, 0.1845, 0.4798], ["N", "1a", 0.509, 0.9854, 0.6994], ["N", "1a", 0.7042, 0.6831, 0.195], ["N", "1a", 0.7424, 0.9764, 0.0065], ["N", "1a", 0.757, 0.4505, 0.9329], ["N", "1a", 0.785, 0.9887, 0.5124], ["N", "1a", 0.7959, 0.7419, 0.741], ["N", "1a", 0.981, 0.2027, 0.9234], ["N", "1a", 0.983, 0.4754, 0.7383], ["N", "1a", 0.9909, 0.4392, 0.2427]], "relaxed_in": "r²SCAN", "starting_structure": "a calculated one from the Materials Project"}, "ground_state": {"method": "r²SCAN", "program": "dft", "energy_above_hull_meV_per_atom": 0, "magnetic_order": "none"}, "notes_on_the_results": {"notes": ["Without the coupling, neither edge is a threefold level that lies clear of the other bands, so no split-off energy is given.", "Spins at the valence edge: the band's two branches lie 11 meV apart, with their spins roughly along [3 3 −1]. The edge is a valley away from the k-points at which time reversal makes them meet, so it has no linear coefficient.", "Spins at the conduction edge: the band's two branches lie within 1 meV of each other. Near Γ they have no splitting that is linear in k, or one with a coefficient under 0.05 eV Å. The fit gives about 0.012, which is too small to be resolved here."]}, "run_times": {"this_property": ["r²SCAN+SOC single point with band energies (40 atoms, 3×3×3 k-mesh, with a search for the band edges over many further k-points): 4.2 min on 16 vCPUs (AMD EPYC)."]}}